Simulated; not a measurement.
{"formula": "FeRh", "space_group": "Pm-3m", "property": "plasma frequency and Fermi velocity", "method": {"name": "r²SCAN", "program": "The DFT code and BoltzTraP2 26.3.1", "known_error": "In our tests on 28 metals, its plasma frequencies missed the measured ones by 13% in the median and were mostly too high, most of all in the magnets Fe and FeSn, at 1.7 and 2.6 times the measured."}, "notes": ["BoltzTraP2 interpolated the bands from 280 irreducible k-points. The sums over the Fermi surface are at 300 K, without spin–orbit coupling. The plasma frequency is Drude's, unscreened. All electrons are taken to have one mean free path λ, which isn't calculated. Correlations that make electrons heavier are left out.", "These are the figures of the magnetic order that is given, and can change much with that order.", "The remaining notes are on the crystal's structure and ground state.", "r²SCAN can give a metal moments that are too large, or that the real one lacks, and can choose the wrong order."], "caution": "The crystal's structure or ground state is in some doubt; see the notes after the results.", "structure": {"cell": {"a": 2.992}, "sites": [["Fe", "1a", 0, 0, 0], ["Rh", "1b", 0.5, 0.5, 0.5]], "relaxed_in": "r²SCAN", "starting_structure": "a measured one from the Crystallography Open Database"}, "values": {"plasma_frequency_eV": 5.59, "rms_fermi_velocity_1e5_m_per_s": 4.32, "resistivity_times_mean_free_path_1e-16_ohm_m2": 9.34, "spin_polarisation_of_current_percent": 42}, "ground_state": {"method": "r²SCAN", "program": "dft", "energy_above_hull_meV_per_atom": 0, "magnetic_order": "ferromagnetic"}, "notes_on_the_results": {"notes": ["The mean plasma frequency is 4.71 eV for the majority spin and 3.02 eV for the minority spin, which add in squares. In these sums the two spins have 0.08 and 0.78 states per eV and atom, with root-mean-square velocities of 12.2 and 2.45 × 10⁵ m/s. With one relaxation time, the current's spin polarisation is 42%, in favour of the majority spin.", "The remaining notes are on the crystal's structure and ground state.", "The ground state leaves out spin–orbit coupling, which is strong on Rh, and can change or remove the moments, and with them the order and any gap."]}, "run_times": {"this_property": ["r²SCAN single point with band energies, 3 runs (2 atoms, 8,788 k-points, spin-polarised): from 9 s (bands at 110 k-points) to 23 s (bands at 280 k-points) on 4 vCPUs, summing to 46 s.", "BoltzTraP2, band interpolation and Boltzmann transport, 2 runs (2 atoms, 7 bands): 15 s (110 irreducible k-points) and 16 s (280 irreducible k-points) on 4 vCPUs (Intel Xeon).", "Together these used 5.1 vCPU-minutes."]}}